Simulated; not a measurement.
{"formula": "Ba3Pt4Zn4", "space_group": "I-43m", "property": "plasma frequency and Fermi velocity", "method": {"name": "r²SCAN", "program": "The DFT code and BoltzTraP2 26.3.1", "known_error": "In our tests on 28 metals, its plasma frequencies missed the measured ones by 13% in the median and were mostly too high, most of all in the magnets Fe and FeSn, at 1.7 and 2.6 times the measured."}, "notes": ["BoltzTraP2 interpolated the bands from 525 irreducible k-points. The sums over the Fermi surface are at 300 K, without spin–orbit coupling. The plasma frequency is Drude's, unscreened. All electrons are taken to have one mean free path λ, which isn't calculated. Correlations that make electrons heavier are left out."], "values": {"plasma_frequency_eV": 3.98, "rms_fermi_velocity_1e5_m_per_s": 6.99, "resistivity_times_mean_free_path_1e-16_ohm_m2": 22.1}, "structure": {"cell": {"a": 7.956}, "sites": [["Ba", "6b", 0, 0.5, 0.5], ["Pt", "8c", 0.1952, 0.1952, 0.1952], ["Zn", "8c", 0.3786, 0.3786, 0.3786]], "relaxed_in": "r²SCAN", "starting_structure": "a calculated one from the Alexandria database"}, "ground_state": {"method": "r²SCAN", "program": "dft", "energy_above_hull_meV_per_atom": 36, "magnetic_order": "none"}, "notes_on_the_results": {"notes": ["On their own k-mesh, these sums have 0.28 states per eV and atom at the Fermi level."]}, "run_times": {"this_property": ["r²SCAN single point with band energies, 2 runs (11 atoms, 6×6×6 k-mesh): 16 s (bands at 20 k-points) and 25 s (bands at 47 k-points) on 4 vCPUs (AMD EPYC).", "r²SCAN single point with band energies, 7 runs (11 atoms, 6×6×6 k-mesh): from 13 s (bands at 95 k-points) to 49 s (bands at 320 k-points) on 16 vCPUs (AMD EPYC), summing to 3.6 min.", "BoltzTraP2, band interpolation and Boltzmann transport, 5 runs (11 atoms, 5 bands): from 6 s (20 irreducible k-points) to 9 s (525 irreducible k-points) on 4 vCPUs (Intel Xeon), summing to 37 s.", "Together these used 64 vCPU-minutes."]}}